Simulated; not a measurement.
{"formula": "Ba2SnS4", "space_group": "P2_1/m", "property": "effective masses", "method": {"name": "r²SCAN+rVV10 without spin–orbit coupling or phonons, as the bare bands' conductivity masses, averaged over each edge's carriers at 300 K", "program": "The DFT code and BoltzTraP2 26.3.1", "known_error": "In our tests against HSE06 with spin–orbit coupling, r²SCAN's mean masses were 8% off for the electrons of 12 semiconductors and 13% off for the holes of nine, which were mostly too light."}, "notes": ["A carrier's mass is the harmonic mean over directions.", "The distance to the next band is the least at one k-point, among the states within 0.1 eV of the edge.", "The remaining notes are on the crystal's structure and ground state.", "The gap in r²SCAN+rVV10 is typically 20 to 30% too narrow, by our tests."], "caution": "The crystal's structure or ground state is in some doubt; see the notes after the results.", "structure": {"cell": {"a": 7.099, "b": 6.939, "c": 8.787, "beta": 108.69}, "sites": [["Ba", "2e", 0.2174, 0.25, 0.0524], ["Ba", "2e", 0.2713, 0.25, 0.5684], ["Sn", "2e", 0.7742, 0.25, 0.2026], ["S", "2e", 0.5764, 0.25, 0.3761], ["S", "2e", 0.5958, 0.25, 0.9215], ["S", "4f", -0.0031, 0.0119, 0.7351]], "relaxed_in": "r²SCAN+rVV10", "starting_structure": "a calculated one from the Alexandria database"}, "values": {"electron_mass_mₑ": 0.61, "electron_masses_by_direction_mₑ": {"along b": 0.43, "at 18° from c": 0.63, "at 18° from the normal to the bc plane": 0.97}, "electron_density_of_states_mass_mₑ": 0.58, "effective_density_of_conduction_states_at_300_K_per_cm3": 1.1e+19, "conduction_bottom_at": "Γ", "distance_to_the_next_conduction_band_eV": 0.43, "hole_mass_mₑ": 0.73, "hole_masses_by_direction_mₑ": {"along b": 0.27, "at 5° from a": 4.0, "at 5° from the normal to the ab plane": 7.7}, "hole_density_of_states_mass_mₑ": 1.8, "effective_density_of_valence_states_at_300_K_per_cm3": 5.8e+19, "valence_top_at": "Γ", "distance_to_the_next_valence_band_eV": 0.13}, "ground_state": {"method": "r²SCAN+rVV10", "program": "dft", "energy_above_hull_meV_per_atom": 8, "magnetic_order": "none"}, "notes_on_the_results": {"notes": ["The remaining notes are on the crystal's structure and ground state.", "The crystal lies 8 meV per atom above another structure of this formula, one from the Materials Project in space group P2_1/c."]}, "run_times": {"this_property": ["r²SCAN+rVV10 single point with band energies, 6 runs (14 atoms, 24 k-points): from 9 s (bands at 42 k-points) to 26 s (bands at 320 k-points) on 16 vCPUs (AMD EPYC), summing to 1.9 min.", "BoltzTraP2, band interpolation and Boltzmann transport (14 atoms, 5 bands, 677 irreducible k-points): 18 s on 4 vCPUs (AMD EPYC).", "Together these used 31 vCPU-minutes."]}}